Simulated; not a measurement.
{"formula": "Sc6Zn5Sn", "space_group": "Cmmm", "property": "plasma frequency and Fermi velocity", "method": {"name": "r²SCAN", "program": "The DFT code and BoltzTraP2 26.3.1", "known_error": "In our tests on 28 metals, its plasma frequencies missed the measured ones by 13% in the median and were mostly too high, most of all in the magnets Fe and FeSn, at 1.7 and 2.6 times the measured."}, "notes": ["BoltzTraP2 interpolated the bands from 430 irreducible k-points. The sums over the Fermi surface are at 300 K, without spin–orbit coupling. The plasma frequency is Drude's, unscreened. All electrons are taken to have one mean free path λ, which isn't calculated. Correlations that make electrons heavier are left out."], "structure": {"cell": {"a": 4.759, "b": 14.321, "c": 6.74}, "sites": [["Sc", "4k", 0, 0, 0.2396], ["Sc", "8n", 0, 0.3288, 0.2421], ["Zn", "2b", 0.5, 0, 0], ["Zn", "4i", 0, 0.1644, 0], ["Zn", "4j", 0, 0.1733, 0.5], ["Sn", "2c", 0.5, 0, 0.5]], "relaxed_in": "r²SCAN", "starting_structure": "a calculated one from the Alexandria database"}, "values": {"plasma_frequency_eV": 2.77, "rms_fermi_velocity_1e5_m_per_s": 2.64, "resistivity_times_mean_free_path_1e-16_ohm_m2": 19.4, "lowest_plasma_frequency_eV": 2.47, "highest_plasma_frequency_eV": 2.92, "resistivity_times_mean_free_path_along_best_axis_1e-16_ohm_m2": 17.3, "resistivity_times_mean_free_path_along_worst_axis_1e-16_ohm_m2": 22.9}, "ground_state": {"method": "r²SCAN", "program": "dft", "energy_above_hull_meV_per_atom": 33, "magnetic_order": "none"}, "notes_on_the_results": {"notes": ["The plasma frequency is 2.92 eV along c, 2.91 along a and 2.47 along b, with a root mean square of 2.77. On their own k-mesh, these sums have 0.81 states per eV and atom at the Fermi level.", "The resistivity times λ is 17.3 × 10⁻¹⁶ Ω m² along a, 18.8 along c and 22.9 along b, with a harmonic mean of 19.4."]}, "run_times": {"this_property": ["r²SCAN single point with band energies, 5 runs (12 atoms, 192 k-points): from 9 s (bands at 70 k-points) to 20 s (bands at 320 k-points) on 16 vCPUs (AMD EPYC), summing to 76 s.", "BoltzTraP2, band interpolation and Boltzmann transport, 3 runs (12 atoms, 8 bands): from 3 s (70 irreducible k-points) to 4 s (430 irreducible k-points) on 4 vCPUs (AMD EPYC), summing to 10 s.", "Together these used 21 vCPU-minutes."]}}